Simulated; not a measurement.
{"formula": "SrO3", "space_group": "Aea2", "property": "point defect", "of": {"defect": "O vacancy", "site": ["O", "4a", 0, 0, 0.4729]}, "method": {"name": "r²SCAN supercell at one k-point, searched from several starting structures in PBEsol, corrected for its size, and set against HSE06's band edges", "program": "VASP 6.6.1, with our DFT code for the band edges and the permittivity, and pydefect 0.10.1 for the correction", "known_error": "Seven anion vacancies' levels were 0.6 eV from measured ones on average; formation energies were 0.5 eV off for Schottky and Frenkel pairs, nearly all in halides, and a like calculation of neutral oxygen vacancies was 0.8 eV off."}, "notes": ["The remaining notes are on the crystal's structure and ground state.", "The gap in r²SCAN is typically 20 to 30% too narrow, by our tests."], "caution": "Some of these results are doubtful; see the notes after them.", "values": {"host_band_gap_eV": 4.48, "stable_charges": [0], "further_charges_may_be_stable": true, "transition_levels": [], "formation_energy_with_fermi_level_at_valence_band_top_eV": {"0": 0.33}, "formation_energy_with_fermi_level_in_mid_gap_eV": null, "growth_for_these_energies": {"chemical_potentials_from_elements_at_0_K_eV": {"O": 0.0}, "in_equilibrium_with": ["the phases into which the crystal would decompose, in its place"]}}, "structure": {"cell": {"a": 5.862, "b": 6.533, "c": 5.952}, "sites": [["Sr", "4a", 0, 0, 0], ["O", "4a", 0, 0, 0.4729], ["O", "8b", 0.1199, 0.1432, 0.6168]], "relaxed_in": "r²SCAN", "starting_structure": "a calculated one, made by putting other elements into a structure from the Materials Project or the Crystallography Open Database and relaxing it with the learned potential PET-OMat"}, "ground_state": {"method": "r²SCAN", "program": "our DFT code", "energy_above_hull_meV_per_atom": 71, "magnetic_order": "none"}, "notes_on_the_results": {"notes": ["From another starting structure this defect rearranged the whole cell, so a lower form exists, its energies are upper limits, and its levels may be wrong.", "Charges from +2 to −2 were calculated, in a supercell of 64 atoms whose images lie 10.6 Å apart. There, at one mean-value k-point, away from Γ, VASP relaxed 16 defect structures with PBEsol, and then, with r²SCAN, the best at each charge that the defect held. A relaxation stops, often at its first step in the second functional, once it is predicted to gain under 4 meV more in the first or 8 meV in the second, and that gain is counted. One that runs out of steps may have up to 50 meV left. The size correction (after Kumagai and Oba) uses a static permittivity of 6.2 to 13.3 by axis. Of two sites it is on the one that is lowest at a charge of 0, by 0.00 eV in PBEsol. Its other charges were started only there, and on another site its levels may differ.", "Aligned by the mean electrostatic potential, HSE06's valence-band top lies 0.91 eV below r²SCAN's, and its conduction-band bottom 0.73 eV above r²SCAN's, whose gap is 2.84 eV with the supercell's settings. Unless it is said below, a deep level stays put while those edges move, so its depth changes by that edge's shift.", "At a charge of 0, its 2 nearest O (at first 1.45 Å away) move about 0.45 Å inwards, and two O have formed a bond of 1.52 Å. At a charge of −2, one O atom nearby moves 1.1 Å, and then has 4 Sr at 2.34 to 2.40 Å and 1 O at 2.85 Å, while 2 other O atoms move 0.6 to 1.0 Å, and two O have formed a bond of 1.52 Å.", "By these energies the crystal can't form from O₂ at 1000 K and 1 bar (−1.10 eV for O), so, of the growths that its competing phases allow, the one that needs the least of that gas is taken, whether or not it is the best. These energies put the crystal 64 meV per atom above its competing phases of other formulas, so it is taken as level with them, which narrows the chemical potentials' range or fixes them.", "The following capture's numbers are only for information, and aren't settled, since the energy of one of its two charges isn't. At a charge of 0 the defect can capture an electron from the conduction-band bottom, which frees 2.66 eV. Its luminescence isn't settled, since with the atoms held the charge of −1 didn't stay on the defect, so these numbers are only for information. The atoms then move, by 6.5 amu^½ Å in mass-weighted distance, and give 2.38 eV to phonons, so the emission peaks at 0.28 eV. Of that relaxation, 0.22 eV is the correction for the cell's size, mostly for the ions' polarisation beyond it. The motion and its forces are only those within the cell. By the forces that set off that motion, the phonons' mean energy is 21 meV, and so the Huang–Rhys factor is 111. That makes the band 0.53 eV wide at half its height in the cold, and 0.85 eV at 300 K. The two states' parabolas cross 0.01 eV up, which is the classical barrier to capture without light. Any error in HSE06's gap passes into these energies. This capture is at the level (0/−1), 1.83 eV above the valence-band top and 2.66 eV below the conduction-band bottom. That isn't among the levels above, since the state at a charge of −1 misses being stable by 0.04 eV where it comes nearest. In that state, with one unpaired electron and 82% of the atoms' spin on two O, its 2 nearest O (at first 1.45 Å away) move by 0.1 to 0.6 Å inwards, and two O have formed a bond of 1.51 Å.", "At a charge of −2, but for the move of the conduction-band bottom to HSE06's, electrons are bound hardly more deeply than in the perfect crystal, if at all, and may lie on the host. So that charge isn't counted. Whether a charge more negative than 0 is stable isn't known, since that turns on an energy that this method can't give.", "These numbers aren't settled, and are only for information. With the Fermi level at the valence-band top, the formation energy came out at 2.15 eV at a charge of −1 and 3.89 eV at −2. Counted from the valence-band top, the runs put the level (0/−2) at 1.78 eV. In mid-gap the formation energy came out at −0.59 eV.", "No growth is in equilibrium with so unstable a crystal. Its own atoms' chemical potentials are on average 0.06 eV higher than those that are used, and one element's may be many times that, which would shift the formation energies, but not the levels.", "Only the nearest neighbours are listed, so longer bonds may be left out. HSE06 often makes so wide a gap too narrow, by a few tenths of an eV or, in the widest, by over 2 eV, so levels may lie further from one edge or both than is given, and one just inside the true gap may be missed. The edges' error also passes into the formation energies of charged states, and of those with a shallow or localised carrier.", "The remark that a lower form exists rests on a run at a charge of −4, beyond the charges that were calculated here. So a further charge may be stable, but that doesn't show a lower form at any of these."]}, "run_times": {"this_property": ["Our DFT code, r²SCAN single point (8 atoms, 96 k-points): 3 s on 4 vCPUs (AMD EPYC 9R45).", "Our DFT code, HSE06 single point (8 atoms, 108 k-points): 20 s on 16 vCPUs (AMD EPYC).", "Our DFT code, r²SCAN single point with band energies (8 atoms, 245 k-points, bands at 4 k-points): 8 s on 4 vCPUs (Intel Xeon 6975P-C).", "Our DFT code, r²SCAN DFPT Γ-point phonons, permittivity and Born charges with their ground state (8 atoms, 128 k-points, further k-points of its own for the field's response): 54 s on 4 vCPUs (Intel Xeon 6975P-C).", "pydefect, finite-size charge corrections, 16 runs: 2 s each on 4 vCPUs, summing to 32 s.", "Its runs, timed or not, include those on the perfect crystal, and any on an element, but not those behind its hull of competing phases."]}}